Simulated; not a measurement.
{"formula": "Tl2HgSiS4", "space_group": "I-42m", "property": "spin–orbit splittings at the band edges", "method": {"name": "r²SCAN with spin–orbit coupling", "program": "dft", "known_error": "In our tests on 11 semiconductors with no atom heavier than tellurium, r²SCAN's split-off energies were typically 5% under the measured ones (in Carrier and Wei, arXiv:cond-mat/0403409), while its gaps are usually too narrow, and its spin splittings have had only one test against measurement (Sakano et al., arXiv:1205.3005)."}, "notes": ["The bands, and so the gap, were made self-consistent with spin–orbit coupling, with no atom moved.", "Coordinates of k are in the reciprocal axes of the conventional cell.", "The remaining notes are on the crystal's structure and ground state.", "The gap in r²SCAN+rVV10 is typically 20 to 30% too narrow, by our tests.", "With spin–orbit coupling a gap in r²SCAN+rVV10 is usually too narrow, so it needn't be nearer the real one than the gap without."], "structure": {"cell": {"a": 7.706, "c": 6.526}, "sites": [["Tl", "4c", 0, 0.5, 0], ["Hg", "2a", 0, 0, 0], ["Si", "2b", 0, 0, 0.5], ["S", "8i", 0.1566, 0.1566, 0.2997]], "relaxed_in": "r²SCAN+rVV10", "starting_structure": "a calculated one, made by putting other elements into a structure from the Materials Project or the Crystallography Open Database and relaxing it with the learned potential PET-OMat"}, "values": {"r²SCAN_gap_without_the_coupling_eV": 1.44, "r²SCAN_gap_with_the_coupling_eV": 1.2, "valence_top_at": "near k = (0, 0, 0.78)", "conduction_bottom_at": "near k = (0.98, 0.01, 0)", "valence_spin_splitting_meV": 0, "conduction_spin_splitting_meV": 6, "conduction_spin_splitting_coefficient_α_eV_Å": 0.14}, "ground_state": {"method": "r²SCAN+rVV10", "program": "dft", "energy_above_hull_meV_per_atom": 23, "magnetic_order": "none"}, "notes_on_the_results": {"notes": ["Without the coupling, neither edge is a threefold level that lies clear of the other bands, so no split-off energy is given.", "Spins at the valence edge: the band's two branches lie within 1 meV of each other. The edge is a valley away from the k-points at which time reversal makes them meet, so it has no linear coefficient. Of such points the band comes nearest to the edge at the zone-boundary point k = (1, 0, 0), 13 meV lower, near which its branches part by 2αk, with α of 0.05 eV Å across [0 0 1] and next to nothing along it.", "Spins at the conduction edge: the band's two branches lie 6.0 meV apart. The edge lies 0.022 Å⁻¹ from the zone-boundary point k = (1, 0, 0), where time reversal makes them meet, and under 1 meV lower than the band there. Near that point they part by 2αk, with a linear coefficient α of 0.14 eV Å across [0 0 1] and next to nothing along it. The spins turn the opposite way to k as k goes round the point, in Dresselhaus's pattern. Their component along any one axis makes up at most 50% of their squared length, with each direction of k weighted by its splitting squared. Rashba's pattern makes up 0% of the spins' squared length, with the same weights."]}, "run_times": {"this_property": ["r²SCAN single point, 2 runs (8 atoms): 5 s (45 k-points) and 5 s (192 k-points) on 4 vCPUs.", "r²SCAN single point with band energies, 2 runs (8 atoms, 45 k-points): 6 s (bands at 9 k-points) and 9 s (bands at 36 k-points) on 4 vCPUs (Intel Xeon).", "r²SCAN+SOC single point with band energies (8 atoms, 45 k-points, with a search for the band edges over many further k-points): 15 s on 16 vCPUs (AMD EPYC).", "Together these used 5.7 vCPU-minutes."]}}